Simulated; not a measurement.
{"formula": "Li2MgSi", "space_group": "P-43m", "property": "self-trapping of a carrier as a small polaron", "of": {"carrier": "electron"}, "method": {"name": "r²SCAN supercell at one k-point, searched from several distortions in PBEsol, with the carrier's self-interaction avoided by taking its energy from an orbital of the distorted, neutral cell and its forces from a run with a twentieth of it", "program": "VASP 6.6.1, with our DFT code for the permittivities", "known_error": "In 34 cases in oxides and halides, of which only three were free holes, it agreed with measurement on whether a carrier traps itself."}, "notes": ["A starting distortion around a single atom was calculated for Li and Mg, and for no other element. A lower state may have been missed, since the starting structures covered two of the three sites of Li.", "Only a few of the crystal's bonds and sites were distorted, so a trap elsewhere isn't ruled out.", "The remaining notes are on the crystal's structure and ground state.", "A real form can lie above another if it is made at high pressure or temperature. DFT can also misrank two forms, as r²SCAN puts rutile above anatase, and hcp Co above bcc."], "caution": "The crystal's structure or ground state is in some doubt; see the notes after the results.", "values": {"trapping_energy_eV": 0.0}, "structure": {"cell": {"a": 6.348}, "sites": [["Li", "1a", 0, 0, 0], ["Li", "3d", 0.5, 0, 0], ["Li", "4e", 0.227, 0.227, 0.227], ["Mg", "1b", 0.5, 0.5, 0.5], ["Mg", "3c", 0, 0.5, 0.5], ["Si", "4e", 0.7526, 0.7526, 0.7526]], "relaxed_in": "r²SCAN", "starting_structure": "a calculated one from the Materials Project"}, "ground_state": {"method": "r²SCAN", "program": "our DFT code", "energy_above_hull_meV_per_atom": 7, "magnetic_order": "none"}, "notes_on_the_results": {"notes": ["The supercell has 64 atoms, and its images lie 11.0 Å apart. In that cell, at one mean-value k-point, away from Γ, VASP relaxed five starting distortions with PBEsol, in which none bound the electron, and then the likeliest of them with r²SCAN. In r²SCAN, at that k-point, the undistorted cell's lowest empty orbital is 62% on Li, 24% on Si and 14% on Mg, counting only what lies within spheres about the atoms, which would miss much of it if it is s-like.", "No self-trapped electron was found. From the likeliest starting structure it spread too far to count as localised in both functionals, even when the forces that it exerts on the atoms were artificially increased. So the trapping energy is given as 0. A large polaron, wider than the cell, isn't ruled out.", "The remaining notes are on the crystal's structure and ground state.", "The crystal lies 7 meV per atom above another structure of this formula, one from our own calculations in space group P6_3mc.", "In r²SCAN, a gap as narrow as this crystal's is often half the real one, or less."]}, "run_times": {"this_property": ["Our DFT code, r²SCAN single point (16 atoms, 54 k-points): 8 s on 4 vCPUs (AMD EPYC).", "Our DFT code, r²SCAN DFPT permittivity and Born charges with their ground state (16 atoms, 32 k-points): 2.0 min on 4 vCPUs (AMD EPYC).", "Our DFT code, r²SCAN DFPT Γ-point phonons with their ground state (16 atoms, 32 k-points): 2.8 min on 16 vCPUs (AMD EPYC)."]}}